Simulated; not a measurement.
{"formula": "Mg3PdCu", "space_group": "Cmcm", "property": "relaxed structure and formation energy", "method": {"name": "r²SCAN", "program": "dft", "known_error": "On alloys and other crystals with few anions or none in our tests, it missed measured formation enthalpies by 0.05 eV per atom and volumes by 1.5% on average. Its competing phases and elements may have used any of our builds. Put on one zero, their energies agreed within 0.13 meV per atom in nine of ten, but about one magnetic run in fifty ended in another state."}, "notes": ["A learned potential took the relaxation's first steps, and DFT finished it. No distortion of lower symmetry was looked for, except any that an order of spins or orbitals brings, so the crystal may be unstable against one.", "The hull is built from a list of measured and predicted phases of these elements, in the same method. Most of those were relaxed by a learned potential and then loosely by DFT, which in a few left the potential's cell as it was.", "In our tests the cohesive energies of 22 transition metals missed by 0.4 eV per atom on average, and a compound carries its elements' errors in proportion.", "The states at the Fermi level are averaged over about 0.1 eV.", "A label such as Mg1 counts that element's sites, in the structure's order.", "The formation energy is relative to hcp Mg, fcc Pd (ferromagnetic in r²SCAN, unlike the real metal; the moments lower that metal by about 10 meV per Pd atom) and fcc Cu.", "Our list of phases has no other structure of this formula, so none was compared."], "values": {"formation_energy_eV_per_atom": -0.327, "energy_above_hull_meV_per_atom": 38, "cohesive_energy_eV_per_atom": 2.95, "band_gap_eV": 0.0, "states_at_fermi_level_per_eV_per_atom": 0.3, "unenhanced_sommerfeld_coefficient_mJ_per_K2_per_mol_of_atoms": 0.71, "density_g_per_cm3": 4.79, "volume_Å3_per_atom": 16.83, "magnetic_order": "none", "dimensions_of_bonding": 3, "is_polar": false, "nearest_neighbours_Å": {"Mg–Pd": 2.69, "Mg–Cu": 2.71}, "neighbours": {"Mg1": "2 Pd at 2.70 Å, 2 Cu at 2.73 Å and 9 Mg at 3.08 to 3.17 Å", "Mg2": "4 Cu (2 at 2.71 and 2 at 2.72 Å), 4 Pd at 2.74 Å and 6 Mg (1 at 3.07, 1 at 3.08 and 4 at 3.17 Å)", "Mg3": "2 Pd at 2.69 Å, 2 Cu at 2.71 Å and 9 Mg (1 at 3.07, 2 at 3.16 and 6 at 3.17 Å)", "Pd": "8 Mg (2 at 2.69, 2 at 2.70 and 4 at 2.74 Å) and 5 Cu (1 at 3.12 and 4 at 3.17 Å)", "Cu": "8 Mg (4 at 2.71, 2 at 2.72 and 2 at 2.73 Å) and 5 Pd (1 at 3.12 and 4 at 3.17 Å)"}, "lowest_mixture_of_other_formulas": [{"formula": "Mg5Pd2", "space_group": "P6_3/mmc", "share_of_atoms": 0.7, "formation_energy_eV_per_atom": -0.468, "structure_is_from": "the Materials Project"}, {"formula": "MgCu2", "space_group": "Fd-3m", "share_of_atoms": 0.3, "formation_energy_eV_per_atom": -0.126, "structure_is_from": "the Materials Project"}], "energy_above_that_mixture_meV_per_atom": 38}, "structure": {"cell": {"a": 4.48, "b": 16.773, "c": 4.48}, "sites": [["Mg", "4c", 0, 0.0658, 0.25], ["Mg", "4c", 0, 0.2497, 0.25], ["Mg", "4c", 0, 0.433, 0.25], ["Pd", "4c", 0, 0.8442, 0.25], ["Cu", "4c", 0, 0.6584, 0.25]], "relaxed_in": "r²SCAN", "before_relaxation": {"source": "a calculated one from the Alexandria database", "space_group": "Cmcm", "cell": {"a": 4.505, "b": 16.981, "c": 4.515}, "sites": [["Mg", "4c", 0, 0.0655, 0.25], ["Mg", "4c", 0, 0.2496, 0.25], ["Mg", "4c", 0, 0.4332, 0.25], ["Pd", "4c", 0, 0.8448, 0.25], ["Cu", "4c", 0, 0.6579, 0.25]]}}, "notes_on_the_results": {"notes": ["The relaxed crystal is itself among the listed phases, one from Alexandria.", "No lower state came from starting with parallel or opposed spins."]}, "run_times": {"relaxation_and_ground_state": ["The learned potential PET-MAD, first guess at the structure, which DFT may not use (10 atoms): 18 s on 4 vCPUs (AMD EPYC).", "r²SCAN single point, 9 runs (10 atoms): from 11 s (240 k-points, light settings) to 46 s (224 k-points, spin-polarised, light settings) on 4 vCPUs (AMD EPYC), summing to 3.2 min.", "r²SCAN single point, 4 runs (20 atoms, spin-polarised, light settings): from 12 s (112 k-points) to 29 s (144 k-points) on 16 vCPUs (AMD EPYC), summing to 75 s.", "r²SCAN relaxation, 2 runs (10 atoms): 9 s (224 k-points, 4 steps) and 19 s (512 k-points, 6 steps) on 16 vCPUs (AMD EPYC).", "r²SCAN single point with band energies (10 atoms, 280 k-points, bands at 238 k-points): 11 s on 16 vCPUs (AMD EPYC).", "Together these used 44 vCPU-minutes."]}}